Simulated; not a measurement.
{"material": "monolayer MoSSe (S side down) on W(111)", "family": "contacts to monolayer semiconductors", "design": {"channel": "S-down-MoSSe", "contact": "W", "face": "(111)"}, "system": "monolayer MoSSe (S side down) on W(111)", "channel": "MoSSe (S side down)", "contact": "W", "contact_structure": "bcc", "contact_face": "(111)", "method": "One unstrained sheet on a slab of the contact, relaxed in r²SCAN+rVV10 by our DFT code, with 0.1 eV of Gaussian smearing, from a structure that the learned potential PET-MAD had chosen and relaxed. The Fermi level and the electrostatic potential are from r²SCAN+rVV10 single points in our DFT code. The work of separation is from r²SCAN+rVV10 single points on the whole and its two parts, in our DFT code. The free sheet's HSE06 band edges, from our DFT code, with corrections for spin–orbit coupling and the k-mesh from r²SCAN+rVV10 in VASP 6.6.1 (our patched build), are placed by the electrostatic potential at the sheet's innermost atoms. The values are the cells' weighted mean. The sheet can shift the work function even of this contact's underside, so that is taken from a single point on each bare slab, with the contact's atoms left in place, in r²SCAN+rVV10 in our DFT code. The change in the vacuum level is counted from that bare underside too, so it includes any change that the sheet makes by moving the contact's top atoms.", "check_against_measurements": {"summary": "Against published spectra of 18 monolayers on clean conductors (such as those of Bruix et al.), hole barriers were 0.20 eV off (root mean square, and 0.64 at worst), and the change from one channel to another 0.13 eV off, while three monolayer transistors' electron barriers (Xing et al. and Liu et al.) were 0.16 to 0.63 eV under the calculated ones. The change from one contact to another is much less sure: in those spectra it was 0.23 eV off, no better than predicting no change (0.20), and in devices, mostly of thicker flakes that were calculated as one sheet, it was 0.34 eV off against 0.42, a gain that rests on one laboratory's series, with only 5 of 14 large calculated changes measured at half their size or more. One more measured contact gave no result, as its relaxation didn't settle. A later comparison, with one spectrum each of MoSSe, WSSe, PtTe₂, phosphorene, arsenene and PbI₂ (such as that of Sakano et al.), was worse: their hole barriers were 0.38 eV off (0.73 for phosphorene), and a change of channel 0.41 eV, against 0.73 for predicting none. Beyond those, only the dichalcogenides of Mo and W, PtSe₂, InSe and GaSe were compared. The other properties, the metallic compounds and most of the other contacts weren't.", "properties": {"electron barrier": {"bar": "missed, with an error of 0.23 eV in a change of contact in spectra, against 0.20 for predicting no change, though it met the bar in devices and, over all the spectra, for a change of channel", "least_change_taken_as_resolved": "0.45 eV"}, "hole barrier": {"bar": "missed, with an error of 0.23 eV in a change of contact in spectra, against 0.20 for predicting no change, though it met the bar in devices and, over all the spectra, for a change of channel", "least_change_taken_as_resolved": "0.45 eV"}}, "failed": {"a barrier's change between two contacts, against spectra": "an error in a change of 0.23 eV, against a bar of 0.40 and 0.20 for predicting no change, though it beat that against devices"}}, "limits": "This is an ideal, clean and static contact to an undoped sheet, unlike a metal that is evaporated straight onto one. The free sheet's edges are moved rigidly, which leaves out the contact's screening of the gap and the mixing of their states. Barriers read from transistors can be far lower. Only pure Fe, Co and Ni have spin, and no charge density wave is looked for, though a contact's free top layer can relax into one. A thin slab's work function and the change in its vacuum level swing with its thickness, and the sheet can settle differently on each slab. Here the two slabs' changes are 0.03 eV apart (0.7% of the work function).", "notes": ["its edges are moved with the potential at its middle, so once carriers enter a band that lies on one side, the barriers can be off by about 0.3 eV"], "caution": "Some of these results are doubtful; see the notes after them.", "definitions": "The electron barrier is the sheet's conduction edge less the Fermi level, and the hole barrier the Fermi level less its valence edge. The spacing is between the two facing planes of atoms. The work of separation parts the two without letting either relax.", "free_sheet": {"structure": "Janus 2H", "lattice_A": [3.237, 3.237], "ionisation_energy_eV": 6.376, "electron_affinity_eV": 4.429}, "values": {"electron_barrier_eV": 0.671, "hole_barrier_eV": 1.276, "work_function_of_slab_underside_eV": 4.271, "vacuum_level_change_on_adding_sheet_eV": 0.007, "rigid_work_of_separation_J_per_m2": 2.581, "spacing_between_outer_planes_A": 1.773}, "cells": [{"contact_thickness": "9 planes", "contact_strains": [-0.0134, -0.0134], "area_A2": 117.94, "weight": 0.5, "values": {"electron_barrier_eV": 0.657, "hole_barrier_eV": 1.29, "work_function_of_slab_underside_eV": 4.246, "vacuum_level_change_on_adding_sheet_eV": 0.022, "rigid_work_of_separation_J_per_m2": 2.618, "spacing_between_outer_planes_A": 1.766}, "largest_force_eV_per_A": 0.023, "structure_from_learned_potential": {"cell_A": [[-3.237, 11.212, 0.0], [-8.092, -8.409, 0.0], [0.0, 0.0, 26.29]], "symbols": ["Mo", "S", "Se", "Mo", "S", "Se", "Mo", "S", "Se", "Mo", "S", "Se", "Mo", "S", "Se", "Mo", "S", "Se", "Mo", "S", "Se", "Mo", "S", "Se", "Mo", "S", "Se", "Mo", "S", "Se", "Mo", "S", "Se", "Mo", "S", "Se", "Mo", "S", "Se", "W", "W", "W", "W", "W", "W", "W", "W", "W", "W", "W", "W", "W", "W", "W", "W", "W", "W", "W", "W", "W", "W", "W", "W", "W", "W", "W", "W", "W", "W", "W", "W", "W", "W", "W", "W", "W", "W", "W", "W", "W", "W", "W", "W", "W", "W", "W", "W", "W", "W", "W", "W", "W", "W", "W", "W", "W", "W", "W", "W", "W", "W", "W"], "positions_A": [[-17.115, -3.039, 17.473], [-17.097, -1.011, 16.2], [-17.17, -1.154, 19.245], [-18.804, -0.087, 17.579], [-18.543, 1.562, 15.758], [-18.781, 1.81, 19.175], [-20.329, 2.463, 17.311], [-20.345, 4.536, 15.649], [-20.346, 4.534, 18.752], [-15.492, -0.135, 17.705], [-15.448, 1.693, 16.198], [-15.53, 1.821, 19.251], [-17.191, 2.719, 17.479], [-16.887, 4.546, 15.673], [-17.227, 4.553, 19.164], [-18.563, 5.587, 17.307], [-18.669, 7.585, 15.754], [-18.768, 7.252, 19.172], [-13.795, 2.705, 17.579], [-13.865, 4.619, 16.073], [-13.865, 4.544, 19.289], [-15.534, 5.441, 17.582], [-15.415, 7.285, 16.077], [-15.483, 7.324, 19.287], [-17.115, 8.179, 17.576], [-17.165, 10.122, 16.199], [-17.009, 10.126, 19.244], [-10.822, 2.75, 17.306], [-10.757, 4.725, 15.67], [-10.594, 4.422, 19.159], [-12.216, 5.443, 17.581], [-12.33, 7.302, 16.074], [-12.264, 7.335, 19.29], [-13.868, 8.321, 17.583], [-13.971, 9.945, 15.673], [-13.798, 10.231, 19.166], [-15.4, 11.12, 17.474], [-15.733, 12.873, 15.754], [-15.396, 12.948, 19.171], [0.138, 0.025, 14.132], [-2.546, 3.605, 14.056], [-4.431, -0.386, 13.988], [-6.236, -4.442, 13.988], [-5.057, 7.232, 13.989], [-6.985, 3.073, 14.129], [-8.874, -0.69, 14.131], [-9.017, 1.737, 13.156], [-8.317, -5.901, 13.21], [-2.062, -1.444, 13.253], [-7.153, 5.712, 13.252], [-2.753, 6.159, 13.211], [-4.649, 2.146, 13.209], [-6.506, -1.865, 13.254], [-6.704, 0.667, 12.328], [-9.248, 4.271, 12.328], [-3.006, 8.676, 12.328], [-4.855, 4.672, 12.328], [-8.554, -3.337, 12.328], [-2.312, 1.068, 12.328], [-4.161, -2.936, 12.328], [-4.393, -0.4, 11.4], [-6.936, 3.204, 11.4], [-8.785, -0.801, 11.4], [-2.543, 3.604, 11.4], [-6.242, -4.405, 11.4], [0.0, 0.0, 11.4], [-5.086, 7.208, 11.4], [-2.081, -1.468, 10.46], [-4.624, 2.136, 10.46], [-6.473, -1.869, 10.46], [-8.323, -5.873, 10.46], [-7.167, 5.74, 10.46], [-9.016, 1.735, 10.46], [-2.774, 6.14, 10.46], [-3.006, 8.676, 9.533], [-2.312, 1.068, 9.533], [-4.161, -2.936, 9.533], [-9.248, 4.271, 9.533], [-4.855, 4.672, 9.533], [-6.704, 0.667, 9.533], [-8.554, -3.337, 9.533], [-8.785, -0.801, 8.569], [0.0, 0.0, 8.569], [-5.086, 7.208, 8.569], [-6.936, 3.204, 8.569], [-2.543, 3.604, 8.569], [-4.393, -0.4, 8.569], [-6.242, -4.405, 8.569], [-6.473, -1.869, 7.746], [-9.016, 1.735, 7.746], [-2.774, 6.14, 7.746], [-4.624, 2.136, 7.746], [-8.323, -5.873, 7.746], [-2.081, -1.468, 7.746], [-7.167, 5.74, 7.746], [-4.161, -2.936, 7.0], [-6.704, 0.667, 7.0], [-8.554, -3.337, 7.0], [-2.312, 1.068, 7.0], [-9.248, 4.271, 7.0], [-3.006, 8.676, 7.0], [-4.855, 4.672, 7.0]]}, "structure_after_dft": {"cell_A": [[-3.237, 11.212, 0.0], [-8.092, -8.409, 0.0], [0.0, 0.0, 26.29]], "symbols": ["Mo", "S", "Se", "Mo", "S", "Se", "Mo", "S", "Se", "Mo", "S", "Se", "Mo", "S", "Se", "Mo", "S", "Se", "Mo", "S", "Se", "Mo", "S", "Se", "Mo", "S", "Se", "Mo", "S", "Se", "Mo", "S", "Se", "Mo", "S", "Se", "Mo", "S", "Se", "W", "W", "W", "W", "W", "W", "W", "W", "W", "W", "W", "W", "W", "W", "W", "W", "W", "W", "W", "W", "W", "W", "W", "W", "W", "W", "W", "W", "W", "W", "W", "W", "W", "W", "W", "W", "W", "W", "W", "W", "W", "W", "W", "W", "W", "W", "W", "W", "W", "W", "W", "W", "W", "W", "W", "W", "W", "W", "W", "W", "W", "W", "W"], "positions_A": [[-17.056, -2.997, 17.429], [-17.085, -0.981, 16.188], [-17.191, -1.123, 19.241], [-18.796, -0.045, 17.522], [-18.461, 1.534, 15.655], [-18.774, 1.81, 19.159], [-20.293, 2.486, 17.302], [-20.344, 4.538, 15.678], [-20.345, 4.538, 18.785], [-15.491, -0.133, 17.691], [-15.425, 1.671, 16.187], [-15.495, 1.834, 19.241], [-17.184, 2.654, 17.43], [-16.851, 4.528, 15.642], [-17.213, 4.544, 19.084], [-18.593, 5.609, 17.302], [-18.686, 7.672, 15.653], [-18.767, 7.261, 19.159], [-13.759, 2.685, 17.522], [-13.86, 4.614, 15.996], [-13.867, 4.562, 19.232], [-15.516, 5.446, 17.516], [-15.429, 7.293, 15.995], [-15.471, 7.325, 19.233], [-17.15, 8.168, 17.522], [-17.194, 10.12, 16.189], [-17.018, 10.099, 19.239], [-10.82, 2.716, 17.301], [-10.754, 4.766, 15.642], [-10.587, 4.443, 19.084], [-12.216, 5.463, 17.516], [-12.324, 7.313, 15.996], [-12.276, 7.332, 19.233], [-13.882, 8.312, 17.516], [-14.008, 9.926, 15.641], [-13.813, 10.232, 19.085], [-15.461, 11.153, 17.429], [-15.797, 12.816, 15.652], [-15.4, 12.951, 19.158], [0.129, 0.032, 14.162], [-2.543, 3.604, 14.095], [-4.454, -0.37, 14.012], [-6.238, -4.473, 14.012], [-5.03, 7.245, 14.013], [-6.973, 3.076, 14.162], [-8.876, -0.705, 14.162], [-9.016, 1.735, 13.231], [-8.317, -5.897, 13.243], [-2.061, -1.445, 13.281], [-7.156, 5.711, 13.28], [-2.757, 6.157, 13.244], [-4.647, 2.142, 13.243], [-6.503, -1.864, 13.28], [-6.704, 0.667, 12.355], [-9.248, 4.271, 12.355], [-3.006, 8.676, 12.355], [-4.855, 4.672, 12.355], [-8.554, -3.337, 12.355], [-2.312, 1.068, 12.355], [-4.161, -2.936, 12.355], [-4.393, -0.4, 11.423], [-6.936, 3.204, 11.423], [-8.785, -0.801, 11.423], [-2.543, 3.604, 11.423], [-6.242, -4.405, 11.423], [0.0, 0.0, 11.423], [-5.086, 7.208, 11.423], [-2.081, -1.468, 10.46], [-4.624, 2.136, 10.46], [-6.473, -1.869, 10.46], [-8.323, -5.873, 10.46], [-7.167, 5.74, 10.46], [-9.016, 1.735, 10.46], [-2.774, 6.14, 10.46], [-3.006, 8.676, 9.578], [-2.312, 1.068, 9.578], [-4.161, -2.936, 9.578], [-9.248, 4.271, 9.578], [-4.855, 4.672, 9.578], [-6.704, 0.667, 9.578], [-8.554, -3.337, 9.578], [-8.785, -0.801, 8.524], [0.0, 0.0, 8.524], [-5.086, 7.208, 8.524], [-6.936, 3.204, 8.524], [-2.543, 3.604, 8.524], [-4.393, -0.4, 8.524], [-6.242, -4.405, 8.524], [-6.473, -1.869, 7.799], [-9.016, 1.735, 7.799], [-2.774, 6.14, 7.799], [-4.624, 2.136, 7.799], [-8.323, -5.873, 7.799], [-2.081, -1.468, 7.799], [-7.167, 5.74, 7.799], [-4.161, -2.936, 7.057], [-6.704, 0.667, 7.057], [-8.554, -3.337, 7.057], [-2.312, 1.068, 7.057], [-9.248, 4.271, 7.057], [-3.006, 8.676, 7.057], [-4.855, 4.672, 7.057]]}}, {"contact_thickness": "10 planes", "contact_strains": [-0.0134, -0.0134], "area_A2": 117.94, "weight": 0.5, "values": {"electron_barrier_eV": 0.684, "hole_barrier_eV": 1.263, "work_function_of_slab_underside_eV": 4.296, "vacuum_level_change_on_adding_sheet_eV": -0.009, "rigid_work_of_separation_J_per_m2": 2.543, "spacing_between_outer_planes_A": 1.779}, "largest_force_eV_per_A": 0.024, "structure_from_learned_potential": {"cell_A": [[-3.237, 11.212, 0.0], [-8.092, -8.409, 0.0], [0.0, 0.0, 27.204]], "symbols": ["Mo", "S", "Se", "Mo", "S", "Se", "Mo", "S", "Se", "Mo", "S", "Se", "Mo", "S", "Se", "Mo", "S", "Se", "Mo", "S", "Se", "Mo", "S", "Se", "Mo", "S", "Se", "Mo", "S", "Se", "Mo", "S", "Se", "Mo", "S", "Se", "Mo", "S", "Se", "W", "W", "W", "W", "W", "W", "W", "W", "W", "W", "W", "W", "W", "W", "W", "W", "W", "W", "W", "W", "W", "W", "W", "W", "W", "W", "W", "W", "W", "W", "W", "W", "W", "W", "W", "W", "W", "W", "W", "W", "W", "W", "W", "W", "W", "W", "W", "W", "W", "W", "W", "W", "W", "W", "W", "W", "W", "W", "W", "W", "W", "W", "W", "W", "W", "W", "W", "W", "W", "W"], "positions_A": [[-17.115, -3.039, 18.39], [-17.095, -1.012, 17.114], [-17.169, -1.155, 20.161], [-18.803, -0.089, 18.494], [-18.545, 1.562, 16.677], [-18.78, 1.808, 20.09], [-20.329, 2.463, 18.228], [-20.345, 4.536, 16.568], [-20.346, 4.534, 19.671], [-15.492, -0.135, 18.619], [-15.447, 1.691, 17.112], [-15.53, 1.82, 20.168], [-17.189, 2.718, 18.395], [-16.889, 4.546, 16.59], [-17.226, 4.552, 20.081], [-18.564, 5.586, 18.225], [-18.669, 7.582, 16.674], [-18.768, 7.252, 20.088], [-13.796, 2.704, 18.495], [-13.866, 4.617, 16.988], [-13.864, 4.543, 20.204], [-15.534, 5.441, 18.497], [-15.416, 7.286, 16.992], [-15.483, 7.323, 20.202], [-17.115, 8.18, 18.492], [-17.165, 10.123, 17.113], [-17.01, 10.126, 20.16], [-10.82, 2.748, 18.223], [-10.755, 4.722, 16.586], [-10.594, 4.422, 20.075], [-12.216, 5.442, 18.495], [-12.329, 7.302, 16.989], [-12.264, 7.334, 20.204], [-13.867, 8.32, 18.498], [-13.969, 9.946, 16.591], [-13.797, 10.23, 20.083], [-15.399, 11.118, 18.391], [-15.73, 12.874, 16.674], [-15.396, 12.947, 20.087], [0.135, 0.024, 15.044], [-2.546, 3.605, 14.968], [-4.432, -0.384, 14.901], [-6.238, -4.443, 14.9], [-5.054, 7.232, 14.902], [-6.984, 3.075, 15.042], [-8.872, -0.693, 15.044], [-9.017, 1.736, 14.074], [-8.319, -5.9, 14.123], [-2.063, -1.444, 14.166], [-7.153, 5.713, 14.165], [-2.753, 6.158, 14.125], [-4.649, 2.147, 14.123], [-6.505, -1.866, 14.167], [-6.704, 0.667, 13.244], [-9.248, 4.271, 13.244], [-3.006, 8.676, 13.244], [-4.855, 4.672, 13.244], [-8.554, -3.337, 13.244], [-2.312, 1.068, 13.244], [-4.161, -2.936, 13.244], [-4.393, -0.4, 12.327], [-6.936, 3.204, 12.327], [-8.785, -0.801, 12.327], [-2.543, 3.604, 12.327], [-6.242, -4.405, 12.327], [0.0, 0.0, 12.327], [-5.086, 7.208, 12.327], [-2.081, -1.468, 11.381], [-4.624, 2.136, 11.381], [-6.473, -1.869, 11.381], [-8.323, -5.873, 11.381], [-7.167, 5.74, 11.381], [-9.016, 1.735, 11.381], [-2.774, 6.14, 11.381], [-3.006, 8.676, 10.46], [-2.312, 1.068, 10.46], [-4.161, -2.936, 10.46], [-9.248, 4.271, 10.46], [-4.855, 4.672, 10.46], [-6.704, 0.667, 10.46], [-8.554, -3.337, 10.46], [-8.785, -0.801, 9.527], [0.0, 0.0, 9.527], [-5.086, 7.208, 9.527], [-6.936, 3.204, 9.527], [-2.543, 3.604, 9.527], [-4.393, -0.4, 9.527], [-6.242, -4.405, 9.527], [-6.473, -1.869, 8.554], [-9.016, 1.735, 8.554], [-2.774, 6.14, 8.554], [-4.624, 2.136, 8.554], [-8.323, -5.873, 8.554], [-2.081, -1.468, 8.554], [-7.167, 5.74, 8.554], [-4.161, -2.936, 7.74], [-6.704, 0.667, 7.74], [-8.554, -3.337, 7.74], [-2.312, 1.068, 7.74], [-9.248, 4.271, 7.74], [-3.006, 8.676, 7.74], [-4.855, 4.672, 7.74], [-5.086, 7.208, 7.0], [-4.393, -0.4, 7.0], [-6.242, -4.405, 7.0], [-3.237, 11.212, 7.0], [-6.936, 3.204, 7.0], [-8.785, -0.801, 7.0], [-2.543, 3.604, 7.0]]}, "structure_after_dft": {"cell_A": [[-3.237, 11.212, 0.0], [-8.092, -8.409, 0.0], [0.0, 0.0, 27.204]], "symbols": ["Mo", "S", "Se", "Mo", "S", "Se", "Mo", "S", "Se", "Mo", "S", "Se", "Mo", "S", "Se", "Mo", "S", "Se", "Mo", "S", "Se", "Mo", "S", "Se", "Mo", "S", "Se", "Mo", "S", "Se", "Mo", "S", "Se", "Mo", "S", "Se", "Mo", "S", "Se", "W", "W", "W", "W", "W", "W", "W", "W", "W", "W", "W", "W", "W", "W", "W", "W", "W", "W", "W", "W", "W", "W", "W", "W", "W", "W", "W", "W", "W", "W", "W", "W", "W", "W", "W", "W", "W", "W", "W", "W", "W", "W", "W", "W", "W", "W", "W", "W", "W", "W", "W", "W", "W", "W", "W", "W", "W", "W", "W", "W", "W", "W", "W", "W", "W", "W", "W", "W", "W", "W"], "positions_A": [[-17.063, -2.988, 18.345], [-17.086, -0.981, 17.093], [-17.188, -1.121, 20.154], [-18.79, -0.048, 18.438], [-18.458, 1.534, 16.57], [-18.773, 1.812, 20.069], [-20.298, 2.494, 18.224], [-20.344, 4.538, 16.617], [-20.343, 4.538, 19.717], [-15.489, -0.134, 18.599], [-15.424, 1.674, 17.094], [-15.495, 1.832, 20.153], [-17.176, 2.658, 18.345], [-16.862, 4.524, 16.57], [-17.211, 4.542, 20.003], [-18.596, 5.6, 18.224], [-18.685, 7.674, 16.571], [-18.768, 7.262, 20.069], [-13.763, 2.684, 18.439], [-13.861, 4.614, 16.913], [-13.868, 4.563, 20.15], [-15.515, 5.447, 18.434], [-15.428, 7.295, 16.912], [-15.469, 7.326, 20.15], [-17.147, 8.176, 18.438], [-17.193, 10.119, 17.094], [-17.02, 10.1, 20.153], [-10.809, 2.719, 18.225], [-10.744, 4.758, 16.57], [-10.585, 4.447, 20.004], [-12.216, 5.462, 18.435], [-12.322, 7.312, 16.913], [-12.275, 7.332, 20.148], [-13.88, 8.312, 18.434], [-14.006, 9.939, 16.571], [-13.815, 10.233, 20.003], [-15.466, 11.144, 18.346], [-15.796, 12.818, 16.573], [-15.399, 12.95, 20.071], [0.125, 0.037, 15.072], [-2.544, 3.604, 15.0], [-4.452, -0.361, 14.916], [-6.247, -4.476, 14.915], [-5.022, 7.24, 14.915], [-6.966, 3.076, 15.073], [-8.88, -0.711, 15.073], [-9.016, 1.735, 14.145], [-8.319, -5.896, 14.139], [-2.059, -1.445, 14.186], [-7.158, 5.709, 14.187], [-2.757, 6.154, 14.139], [-4.645, 2.144, 14.139], [-6.505, -1.861, 14.187], [-6.704, 0.667, 13.286], [-9.248, 4.271, 13.286], [-3.006, 8.676, 13.286], [-4.855, 4.672, 13.286], [-8.554, -3.337, 13.286], [-2.312, 1.068, 13.286], [-4.161, -2.936, 13.286], [-4.393, -0.4, 12.325], [-6.936, 3.204, 12.325], [-8.785, -0.801, 12.325], [-2.543, 3.604, 12.325], [-6.242, -4.405, 12.325], [0.0, 0.0, 12.325], [-5.086, 7.208, 12.325], [-2.081, -1.468, 11.411], [-4.624, 2.136, 11.411], [-6.473, -1.869, 11.411], [-8.323, -5.873, 11.411], [-7.167, 5.74, 11.411], [-9.016, 1.735, 11.411], [-2.774, 6.14, 11.411], [-3.006, 8.676, 10.451], [-2.312, 1.068, 10.451], [-4.161, -2.936, 10.451], [-9.248, 4.271, 10.451], [-4.855, 4.672, 10.451], [-6.704, 0.667, 10.451], [-8.554, -3.337, 10.451], [-8.785, -0.801, 9.57], [0.0, 0.0, 9.57], [-5.086, 7.208, 9.57], [-6.936, 3.204, 9.57], [-2.543, 3.604, 9.57], [-4.393, -0.4, 9.57], [-6.242, -4.405, 9.57], [-6.473, -1.869, 8.509], [-9.016, 1.735, 8.509], [-2.774, 6.14, 8.509], [-4.624, 2.136, 8.509], [-8.323, -5.873, 8.509], [-2.081, -1.468, 8.509], [-7.167, 5.74, 8.509], [-4.161, -2.936, 7.794], [-6.704, 0.667, 7.794], [-8.554, -3.337, 7.794], [-2.312, 1.068, 7.794], [-9.248, 4.271, 7.794], [-3.006, 8.676, 7.794], [-4.855, 4.672, 7.794], [-5.086, 7.208, 7.054], [-4.393, -0.4, 7.054], [-6.242, -4.405, 7.054], [-3.237, 11.212, 7.054], [-6.936, 3.204, 7.054], [-8.785, -0.801, 7.054], [-2.543, 3.604, 7.054]]}}], "notes_on_the_results": {"notes": ["in the first cell, the atoms of the sheet's lowest plane lie from 1.55 to 2.10 Å over the contact's top plane, and the barriers are means over places that differ by up to 0.39 eV", "in the second cell, the atoms of the sheet's lowest plane lie from 1.57 to 2.10 Å over the contact's top plane, and the barriers are means over places that differ by up to 0.39 eV", "the sheet is polar, so its ionisation energy and affinity are those of the side that faces the contact; on the free sheet's far side the vacuum level differs from that side's by −0.74 eV, in r²SCAN+rVV10", "a bond in the sheet has changed by over 10%, so the barriers only say where the free sheet's edges would lie"]}, "run_times": ["starting structure from the learned potential PET-MAD, 2 runs (102 to 109 atoms): 72 to 98 s each on 16 vCPUs (AMD EPYC).", "r²SCAN+rVV10 relaxation in our DFT code, 2 runs (102 to 109 atoms): 546 to 845 s each on 60 vCPUs (Intel Xeon).", "r²SCAN+rVV10 single point in our DFT code, 2 runs (102 to 109 atoms): 171 to 173 s each on 60 vCPUs (AMD EPYC, Intel Xeon).", "r²SCAN+rVV10 single points on the whole and its two parts in our DFT code, 2 runs (102 to 109 atoms): 229 to 269 s each on 60 vCPUs (Intel Xeon).", "single point in r²SCAN+rVV10, in our DFT code, 2 runs (63 to 70 atoms): 79 to 131 s each on 16 vCPUs (AMD EPYC)."]}